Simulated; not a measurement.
{"formula": "SrAl2As2", "space_group": "R-3m", "property": "infrared spectrum", "method": {"name": "r²SCAN+rVV10, from the harmonic vibrations at Γ and the Born charges, with the response to a field in r²SCAN", "program": "dft", "known_error": "In our tests of r²SCAN on 200 measured infrared and Raman lines of 41 crystals, half of the frequencies were within 1.6% and nine in ten within 7%, soft ones worst, but no intensity was compared with a measurement."}, "notes": ["By symmetry, the optical modes are 2A1g + 2Eg, seen in Raman spectra alone; and 2A2u + 2Eu, seen in infrared spectra alone.", "Only a few kinds of bond are examined in naming a mode's motion, so it may also stretch others.", "The lines are at their harmonic, transverse frequencies. Stability away from Γ wasn't calculated. Intensities are areas, averaged over directions and for a mole of the formula as it's written. A relative one has the largest as 100, and is null where symmetry forbids the line. Brackets give the direction of the field that is absorbed. Only the main shares of the kinetic energy are given."], "caution": "The crystal's structure or ground state is in some doubt; see the notes after the results.", "values": {"infrared_active_lines": 4, "strongest_line_cm-1": 283, "its_intensity_km_per_mol": 1063, "total_intensity_km_per_mol": 1531, "highest_polar_longitudinal_frequency_cm-1": 322, "lines": [{"frequency_cm-1": 91, "symmetry": "Eg", "relative_intensity": null, "raman_active": true, "kinetic_energy": "As 71%, Al 29%"}, {"frequency_cm-1": 117, "symmetry": "Eu (⊥ c)", "relative_intensity": 8, "raman_active": false, "kinetic_energy": "Sr 70%, As 19%"}, {"frequency_cm-1": 150, "symmetry": "A1g", "relative_intensity": null, "raman_active": true, "kinetic_energy": "As 97%"}, {"frequency_cm-1": 161, "symmetry": "A2u (∥ c)", "relative_intensity": 25, "raman_active": false, "kinetic_energy": "Sr 66%, As 33%"}, {"frequency_cm-1": 270, "symmetry": "A2u (∥ c)", "relative_intensity": 11, "raman_active": false, "kinetic_energy": "Al 81%, As 15%"}, {"frequency_cm-1": 280, "symmetry": "Eg", "relative_intensity": null, "raman_active": true, "kinetic_energy": "Al 71%, As 29%", "motion": "stretches Al–As"}, {"frequency_cm-1": 283, "symmetry": "Eu (⊥ c)", "relative_intensity": 100, "raman_active": false, "kinetic_energy": "Al 70%, As 30%", "motion": "stretches Al–As"}, {"frequency_cm-1": 430, "symmetry": "A1g", "relative_intensity": null, "raman_active": true, "kinetic_energy": "Al 97%"}]}, "structure": {"cell": {"a": 4.035, "c": 26.136}, "sites": [["Sr", "3a", 0, 0, 0], ["Al", "6c", 0, 0, 0.4511], ["As", "6c", 0, 0, 0.2538]], "relaxed_in": "r²SCAN+rVV10", "starting_structure": "a calculated one from the Alexandria database"}, "ground_state": {"method": "r²SCAN+rVV10", "program": "dft", "energy_above_hull_meV_per_atom": 47, "magnetic_order": "none"}, "notes_on_the_results": {"notes": ["The Born charges, as means over directions and each element's atoms, are 2.48 for Sr, 1.67 for Al and −2.91 for As. A line's dipole needn't follow from the mean Born charges, since their principal values run from 2.03 to 3.37 for Sr and from 1.00 to 2.00 for Al.", "The remaining notes are on the crystal's structure and ground state.", "Another structure of this formula, one built by analogy with a form of SrGa₂As₂, in space group P2/m, lies 7 meV per atom below the crystal.", "In r²SCAN+rVV10, a gap as narrow as this crystal's is often half the real one, or less."]}, "run_times": {"this_property": ["r²SCAN+rVV10 finite-difference Γ-point phonons with their ground state (5 atoms, 242 k-points): 18 s on 16 vCPUs (Intel Xeon).", "r²SCAN DFPT permittivity and Born charges with their ground state (5 atoms, 242 k-points, 1,323-point k-mesh for the density and further k-points of its own for the field's response): 54 s on 16 vCPUs (Intel Xeon).", "Together these used 19 vCPU-minutes."]}}